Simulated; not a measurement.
{"formula": "CsPaBr6", "space_group": "R-3m", "property": "electric field gradients and quadrupole couplings", "method": {"name": "r²SCAN+rVV10", "program": "dft", "known_error": "In our tests on 74 crystals, 83 quadrupole couplings of various elements lay typically 10% from the measured ones, and within 25% four times in five, though small ones can be far off."}, "notes": ["The gradients are for atoms at rest. Vzz is the tensor's principal value of largest size. A coupling is the size of eQVzz/h, for the isotope's tabulated quadrupole moment Q (Stone, IAEA, INDC(NDS)-0833, 2021). The gradients are calculated with harder PAW data than usual, which can change the gradients at elements other than Pa by about a tenth.", "Spin–orbit coupling is left out, which can move the gradients at and beside Pa. In our tests it moved some heavy elements' by next to nothing, and Bi's in Bi₂Se₃ by over half.", "The remaining notes are on the crystal's structure and ground state.", "Few compounds of Pa have been made, so a missing competing phase is likelier than usual.", "Where empty 5f levels set the gap, that in r²SCAN+rVV10 can be far narrower than a hybrid functional's, and we haven't tested it against measurement.", "With spin–orbit coupling a gap in r²SCAN+rVV10 is usually too narrow, so it needn't be nearer the real one than the gap without."], "caution": "The crystal's structure or ground state is in some doubt; see the notes after the results.", "values": {"sites": {"Cs": {"Vzz_1e21_V_per_m2": 2.28, "asymmetry": 0.0, "isotope": "133Cs", "quadrupole_coupling_size_MHz": 0.189, "highest_NQR_line_MHz": 0.04}, "Pa": {"Vzz_1e21_V_per_m2": -4.52, "asymmetry": 0.0, "Vzz_axis": "along c"}, "Br": {"Vzz_1e21_V_per_m2": 7.45, "asymmetry": 0.48, "isotope": "79Br", "quadrupole_coupling_size_MHz": 55.6, "highest_NQR_line_MHz": 28.9}}}, "structure": {"cell": {"a": 7.46, "c": 20.387}, "sites": [["Cs", "3a", 0, 0, 0], ["Pa", "3b", 0, 0, 0.5], ["Br", "18h", 0.1702, 0.8298, 0.4229]], "relaxed_in": "r²SCAN+rVV10", "starting_structure": "a calculated one from the Open Quantum Materials Database"}, "ground_state": {"method": "r²SCAN+rVV10", "program": "dft", "energy_above_hull_meV_per_atom": 63, "magnetic_order": "none"}, "notes_on_the_results": {"notes": ["The remaining notes are on the crystal's structure and ground state.", "The crystal lies 63 meV per atom above another structure of this formula, one built by analogy with a form of CsTaI₆, in space group C2/c."]}, "run_times": {"this_property": ["r²SCAN+rVV10 single point with electric field gradients (8 atoms, 5×5×5 k-mesh, 800 eV cutoff): 52 s on 16 vCPUs (Intel Xeon)."]}}